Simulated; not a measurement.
{"formula": "AgNb2Te4", "space_group": "Pm", "property": "orbital make-up of the electronic states", "method": {"name": "r²SCAN+rVV10, with Löwdin's projections of the states", "program": "our DFT code", "known_error": "In our tests on 61 crystals, our DFT code and VASP agreed within 0.05 eV on a centre and 1 point on a share nine times in ten, but another choice of orbitals often changes a share by 10 to 60% of itself, and typically moves a centre by 0.1 eV, or by 0.3 for an early metal's d and 0.7 for a metal's p."}, "notes": ["Our DFT code projects the states on free atoms' orbitals, made orthogonal by Löwdin's method, and our own script averages over energy, so counts and shares are approximate.", "A shell's centre is the mean energy of the middle 80% of its filled states, over all its element's atoms, and its marks are the means around their 10% and 90% points. Its count includes its share of the bonds, so a formally empty shell has one too.", "Energies are from the Fermi level, and states are counted down to −12 eV, or −17 for Nb 4d, Te 5s and Te 5p. A shell may have gaps between its marks, so its centre is a mean and needn't be a level. Weight in a distant band can pull a mark far out, and the centre too.", "Densities of states are of both spins, and are converged to about 5%, except beside narrow peaks and in dips. Those at the Fermi level are averaged over about 0.1 eV, so beside a steep edge they take in its tail.", "The rest of the states lies in shells that aren't named, such as most elements' outer s, or in no orbital, as between the atoms. Most metals' empty p shells aren't projected on, so their neighbours' counts and shares take in part of that weight.", "These states are calculated without spin–orbit coupling, which would split Te 5p."], "structure": {"cell": {"a": 6.735, "b": 3.599, "c": 7.822, "beta": 107.11}, "sites": [["Ag", "1a", 0, 0, 0], ["Nb", "1a", 0.2595, 0, 0.4575], ["Nb", "1b", 0.6177, 0.5, 0.4408], ["Te", "1a", 0.4358, 0, 0.1713], ["Te", "1a", 0.9343, 0, 0.643], ["Te", "1b", 0.4554, 0.5, 0.726], ["Te", "1b", 0.9385, 0.5, 0.2591]], "relaxed_in": "r²SCAN+rVV10", "starting_structure": "a calculated one, made by putting other elements into a structure from the Materials Project or the Crystallography Open Database and relaxing it with the learned potential PET-OMat"}, "values": {"filled_shells": {"Ag 4d": {"electrons_per_atom": 9.9, "centre_eV": -4.31, "lower_mark_eV": -5.2, "upper_mark_eV": -2.8}, "Nb 4d": {"electrons_per_atom": 4.3, "centre_eV": -2.09, "lower_mark_eV": -6.4, "upper_mark_eV": -0.4}, "Te 5s": {"electrons_per_atom": 1.8, "centre_eV": -11.31, "lower_mark_eV": -12.2, "upper_mark_eV": -7.6}, "Te 5p": {"electrons_per_atom": 4.2, "centre_eV": -2.95, "lower_mark_eV": -5.2, "upper_mark_eV": -0.9}}, "states_at_the_fermi_level_per_eV_per_atom": 0.43, "mean_states_per_eV_per_atom_in_ranges_from_the_fermi_level": {"−1.5 to 0 eV": 0.7, "−0.3 to 0 eV": 0.53, "0 to 0.3 eV": 0.34, "0 to 1.5 eV": 0.28}, "shares_at_the_fermi_level_percent": {"Nb 4d": 57, "Te 5p": 36, "Ag 4d": 3, "Te 5s": 1, "the rest": 3}, "states_at_the_fermi_level_per_eV_per_atom_of_its_element": {"Ag 4d": 0.085, "Nb 4d": 0.87, "Te 5s": 0.01, "Te 5p": 0.27}}, "ground_state": {"method": "r²SCAN+rVV10", "program": "our DFT code", "energy_above_hull_meV_per_atom": 21, "magnetic_order": "none"}, "notes_on_the_results": {"notes": ["Within 1.5 eV of the Fermi level the density of states, per eV and atom and averaged over about 0.1 eV, is highest (1.07) at the lower end of that range. Within 1.5 eV of the Fermi level it is lowest (0.15) at +0.40 eV."]}, "run_times": {"this_property": ["Our DFT code, r²SCAN+rVV10 single point with density of states (7 atoms, 300 k-points, 1,620-point k-mesh for the density of states): 57 s on 16 vCPUs (AMD EPYC)."]}}